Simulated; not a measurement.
{"formula": "Nb2Rh6B", "space_group": "Fm-3m", "property": "orbital make-up of the electronic states", "method": {"name": "r²SCAN, with Löwdin's projections of the states", "program": "our DFT code", "known_error": "In our tests on 61 crystals, our DFT code and VASP agreed within 0.05 eV on a centre and 1 point on a share nine times in ten, but another choice of orbitals often changes a share by 10 to 60% of itself, and typically moves a centre by 0.1 eV, or by 0.3 for an early metal's d and 0.7 for a metal's p."}, "notes": ["Our DFT code projects the states on free atoms' orbitals, made orthogonal by Löwdin's method, and our own script averages over energy, so counts and shares are approximate.", "A shell's centre is the mean energy of the middle 80% of its filled states, over all its element's atoms, and its marks are the means around their 10% and 90% points. Its count includes its share of the bonds, so a formally empty shell has one too.", "Energies are from the Fermi level, and states are counted down to −12 eV, or −17 for Nb 4d and B 2p. A shell may have gaps between its marks, so its centre is a mean and needn't be a level. Weight in a distant band can pull a mark far out, and the centre too.", "Densities of states are of both spins, and are converged to about 5%, except beside narrow peaks and in dips. Those at the Fermi level are averaged over about 0.1 eV, so beside a steep edge they take in its tail.", "The rest of the states lies in shells that aren't named, such as most elements' outer s, or in no orbital, as between the atoms. Most metals' empty p shells aren't projected on, so their neighbours' counts and shares take in part of that weight."], "structure": {"cell": {"a": 7.913}, "sites": [["Nb", "8c", 0.25, 0.25, 0.25], ["Rh", "24e", 0.2575, 0, 0], ["B", "4a", 0, 0, 0]], "relaxed_in": "r²SCAN", "starting_structure": "a calculated one from the Open Quantum Materials Database"}, "values": {"filled_shells": {"Nb 4d": {"electrons_per_atom": 3.9, "centre_eV": -3.44, "lower_mark_eV": -5.6, "upper_mark_eV": -1.3}, "Rh 4d": {"electrons_per_atom": 8.2, "centre_eV": -3.36, "lower_mark_eV": -5.7, "upper_mark_eV": -1.2}, "B 2p": {"electrons_per_atom": 2.4, "centre_eV": -5.47, "lower_mark_eV": -6.9, "upper_mark_eV": -2.1}}, "states_at_the_fermi_level_per_eV_per_atom": 0.55, "mean_states_per_eV_per_atom_in_ranges_from_the_fermi_level": {"−1.5 to 0 eV": 0.56, "−0.3 to 0 eV": 0.64, "0 to 0.3 eV": 0.38, "0 to 1.5 eV": 1.05}, "shares_at_the_fermi_level_percent": {"Rh 4d": 86, "Nb 4d": 10, "B 2p": 1, "the rest": 4}, "states_at_the_fermi_level_per_eV_per_atom_of_its_element": {"Nb 4d": 0.24, "Rh 4d": 0.7, "B 2p": 0.06}}, "ground_state": {"method": "r²SCAN", "program": "our DFT code", "energy_above_hull_meV_per_atom": 8, "magnetic_order": "none"}, "notes_on_the_results": {"notes": ["Within 1.5 eV of the Fermi level the density of states, per eV and atom and averaged over about 0.1 eV, is highest (1.49) at +0.85 eV. Within 1.5 eV of the Fermi level it is lowest (0.31) at +0.25 eV."]}, "run_times": {"this_property": ["Our DFT code, r²SCAN single point with density of states (9 atoms, 8×8×8 k-mesh, 15×15×15 k-mesh for the density of states): 28 s on 4 vCPUs (AMD EPYC)."]}}